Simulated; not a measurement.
{"formula": "SrZnOSe", "space_group": "Cmc2_1", "property": "effective masses", "method": {"name": "r²SCAN without spin–orbit coupling or phonons, as the bare bands' conductivity masses, averaged over each edge's carriers at 300 K", "program": "The DFT code and BoltzTraP2 26.3.1", "known_error": "In our tests against HSE06 with spin–orbit coupling, r²SCAN's mean masses were 8% off for the electrons of 12 semiconductors and 13% off for the holes of nine, which were mostly too light."}, "notes": ["A carrier's mass is the harmonic mean over directions.", "The distance to the next band is the least at one k-point, among the states within 0.1 eV of the edge.", "The remaining notes are on the crystal's structure and ground state.", "The gap in r²SCAN is typically 20 to 30% too narrow, by our tests."], "caution": "The crystal's structure or ground state is in some doubt; see the notes after the results.", "structure": {"cell": {"a": 4.055, "b": 13.526, "c": 6.13}, "sites": [["Sr", "4a", 0, 0.1484, 0], ["Zn", "4a", 0, 0.4393, 0.0967], ["O", "4a", 0, 0.4432, 0.4184], ["Se", "4a", 0, 0.1629, 0.4999]], "relaxed_in": "r²SCAN", "starting_structure": "a calculated one from the Open Quantum Materials Database"}, "values": {"electron_mass_mₑ": 0.25, "electron_masses_by_direction_mₑ": {"along a": 0.2, "along b": 0.25, "along c": 0.34}, "electron_density_of_states_mass_mₑ": 0.25, "effective_density_of_conduction_states_at_300_K_per_cm3": 3.2e+18, "conduction_bottom_at": "Γ", "distance_to_the_next_conduction_band_eV": 1.55, "hole_mass_mₑ": 0.69, "hole_masses_by_direction_mₑ": {"along a": 0.3, "along b": 1.4, "along c": 2.9}, "hole_density_of_states_mass_mₑ": 0.99, "effective_density_of_valence_states_at_300_K_per_cm3": 2.5e+19, "valence_top_at": "Γ", "distance_to_the_next_valence_band_eV": 0.05}, "ground_state": {"method": "r²SCAN", "program": "dft", "energy_above_hull_meV_per_atom": 21, "magnetic_order": "none"}, "notes_on_the_results": {"notes": ["The remaining notes are on the crystal's structure and ground state.", "Another structure of this formula, one from OQMD in space group P6_3mc, lies 21 meV per atom below the crystal."]}, "run_times": {"this_property": ["r²SCAN single point with band energies, 4 runs (8 atoms, 72 k-points): from 15 s (bands at 127 k-points) to 19 s (bands at 152 k-points) on 4 vCPUs (AMD EPYC), summing to 71 s.", "r²SCAN single point with band energies, 2 runs (8 atoms, 72 k-points, bands at 320 k-points): 11 to 12 s each on 16 vCPUs (AMD EPYC).", "BoltzTraP2, band interpolation and Boltzmann transport (8 atoms, 5 bands, 448 irreducible k-points): 28 s on 4 vCPUs (AMD EPYC).", "Together these used 13 vCPU-minutes."]}}